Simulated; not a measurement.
{"formula": "MnP3O9", "space_group": "P-1", "property": "electric field gradients and quadrupole couplings", "method": {"name": "r²SCAN+U (U = 1.7 eV on Mn)", "program": "dft", "known_error": "In our tests on 74 crystals, none a known magnet or with a U, 83 quadrupole couplings lay typically 10% from the measured ones, but small ones can be far off, and in four salts with nearly degenerate d orbitals Fe's Mössbauer splittings were mostly 1.6 to 3 times too large."}, "notes": ["The gradients are for atoms at rest. Vzz is the tensor's principal value of largest size. A coupling is the size of eQVzz/h, for the isotope's tabulated quadrupole moment Q (Stone, IAEA, INDC(NDS)-0833, 2021). A site's number counts its element's sites in the structure's order.", "The gradients are those of the magnetic state, whose order, uneven filling of the orbitals or slight distortion can give a site a gradient or an asymmetry that the structure's symmetry forbids. Where it makes a site's atoms differ, the largest is given. An NQR line leaves out the hyperfine field of that order, which would split it.", "The remaining notes are on the crystal's structure and ground state.", "In our tests on oxides, the gap in r²SCAN with a U missed measured ones by 0.5 eV on average, and was about as often too wide as too narrow.", "r²SCAN+U can choose the wrong magnetic order, or give one to a crystal that really has none."], "caution": "Some of these results are doubtful; see the notes after them.", "structure": {"cell": {"a": 6.936, "b": 7.1, "c": 6.87, "alpha": 85.65, "beta": 89.4, "gamma": 73.91}, "sites": [["Mn", "2i", 0.0867, 0.1371, 0.1551], ["P", "2i", 0.0193, 0.2272, 0.648], ["P", "2i", 0.2388, 0.4483, 0.8732], ["P", "2i", 0.3969, 0.7567, 0.3252], ["O", "2i", 0.0621, 0.0678, 0.8165], ["O", "2i", 0.0832, 0.1677, 0.4516], ["O", "2i", 0.1175, 0.3942, 0.7005], ["O", "2i", 0.1641, 0.6663, 0.8889], ["O", "2i", 0.2117, 0.6597, 0.3486], ["O", "2i", 0.2275, 0.3226, 0.0555], ["O", "2i", 0.3268, 0.9362, 0.1796], ["O", "2i", 0.4902, 0.7671, 0.5106], ["O", "2i", 0.4609, 0.4075, 0.8049]], "relaxed_in": "r²SCAN+U (U = 1.7 eV on Mn)", "starting_structure": "a calculated one from the Materials Project"}, "values": {"sites": {"Mn": {"Vzz_1e21_V_per_m2": -3.91, "asymmetry": 0.7, "Vzz_axis": "towards a neighbouring O", "isotope": "55Mn", "quadrupole_coupling_size_MHz": 31.2, "highest_NQR_line_MHz": 8.68}, "P1": {"Vzz_1e21_V_per_m2": -6.4, "asymmetry": 0.35}, "P2": {"Vzz_1e21_V_per_m2": 5.65, "asymmetry": 0.91}, "P3": {"Vzz_1e21_V_per_m2": -9.09, "asymmetry": 0.24}, "O1": {"Vzz_1e21_V_per_m2": 9.08, "asymmetry": 0.84, "isotope": "17O", "quadrupole_coupling_size_MHz": 5.62, "highest_NQR_line_MHz": 1.53}, "O2": {"Vzz_1e21_V_per_m2": 9.98, "asymmetry": 0.09, "isotope": "17O", "quadrupole_coupling_size_MHz": 6.18, "highest_NQR_line_MHz": 1.85}, "O3": {"Vzz_1e21_V_per_m2": 14.4, "asymmetry": 0.28, "isotope": "17O", "quadrupole_coupling_size_MHz": 8.94, "highest_NQR_line_MHz": 2.64}, "O4": {"Vzz_1e21_V_per_m2": 10.5, "asymmetry": 0.37, "isotope": "17O", "quadrupole_coupling_size_MHz": 6.51, "highest_NQR_line_MHz": 1.9}, "O5": {"Vzz_1e21_V_per_m2": 13.3, "asymmetry": 0.58, "isotope": "17O", "quadrupole_coupling_size_MHz": 8.21, "highest_NQR_line_MHz": 2.33}, "O6": {"Vzz_1e21_V_per_m2": 10.3, "asymmetry": 0.31, "isotope": "17O", "quadrupole_coupling_size_MHz": 6.38, "highest_NQR_line_MHz": 1.88}, "O7": {"Vzz_1e21_V_per_m2": 10.7, "asymmetry": 0.63, "isotope": "17O", "quadrupole_coupling_size_MHz": 6.61, "highest_NQR_line_MHz": 1.86}, "O8": {"Vzz_1e21_V_per_m2": 6.72, "asymmetry": 0.24, "isotope": "17O", "quadrupole_coupling_size_MHz": 4.16, "highest_NQR_line_MHz": 1.23}, "O9": {"Vzz_1e21_V_per_m2": 13.9, "asymmetry": 0.47, "isotope": "17O", "quadrupole_coupling_size_MHz": 8.61, "highest_NQR_line_MHz": 2.48}}}, "ground_state": {"method": "r²SCAN+U", "program": "dft", "energy_above_hull_meV_per_atom": 52, "magnetic_order": "antiferromagnetic"}, "notes_on_the_results": {"notes": ["By Löwdin's projections, Mn's d orbitals hold 4.92 electrons, and dxy + dx²−y² − (dxz + dyz)/2 − dz² is −0.43, with z along the axis of Vzz. These counts move charge from anions to cations, so they compare only between sites with like neighbours, and to about 0.03 electron. A positive imbalance makes Vzz more positive, but uneven p orbitals, which aren't counted, often outweigh it.", "Where the asymmetry is near 1, Vzz's sign and axis say little.", "The remaining notes are on the crystal's structure and ground state.", "The crystal lies 52 meV per atom above another structure of this formula, one from the Materials Project in space group Pccn.", "The electrons with a U may settle in several states, and this is the lowest that a search found in this cell."]}, "run_times": {"this_property": ["r²SCAN+U single point with electric field gradients (52 atoms, 72 k-points, spin-polarised): 1.9 min on 16 vCPUs (Intel Xeon).", "r²SCAN+U single point (52 atoms, 72 k-points, spin-polarised): 2.0 min on 16 vCPUs (Intel Xeon).", "Together these used 63 vCPU-minutes."]}}